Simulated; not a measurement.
{"formula": "TbVO4", "space_group": "I4_1/amd", "property": "the elastic constants, and the bulk, shear and Young's moduli", "method": {"name": "small strains, starting from the crystal as relaxed in revPBE+D3", "program": "our DFT code", "run_in": "revPBE+D3", "as_run": ["Our DFT code strained the relaxed crystal, in revPBE+D3."], "in_general": "The cell is strained slightly along each independent direction, its atoms are relaxed, and the elastic constants are read from the stresses, in the ground state's own method and magnetic order. The moduli are Hill's means for a dense polycrystal at 0 K. They say how a perfect crystal gives at first, and nothing of when it yields or breaks. Our DFT code, VASP or ABINIT gives the forces and stresses, and our own scripts fit the constants to them. Outside our DFT code they also relax the atoms, and they correct VASP's stress for its cutoff.", "caveats": ["Our PAW files hold the 4f electrons of Tb in the core, as those of a trivalent ion, so its 4f moments and levels are left out unless a method treats that shell by name."]}, "notes": ["Our DFT code strained the relaxed crystal, in revPBE+D3."], "caution": "Some of these results are doubtful; see the notes after them.", "values": {"bulk_modulus_in_GPa": 132, "shear_modulus_in_GPa": 48, "Young's_modulus_in_GPa": 129}, "structure": {"origin_choice": 2, "cell": {"a": 7.179, "c": 6.32}, "sites": [["Tb", "4a", 0, 0.75, 0.125], ["V", "4b", 0, 0.25, 0.375], ["O", "16h", 0, 0.0657, 0.202]], "relaxed_in": "revPBE+D3", "starting_structure": "a measured one from the Crystallography Open Database"}, "notes_on_the_results": {"notes": ["Elastic constants in GPa (atoms relaxed under strains of about 1%, x along a and y in the plane of a and b): C₁₁ = 245, C₁₂ = 45.2, C₁₃ = 82.1, C₃₃ = 297, C₄₄ = 44.6, C₆₆ = 14.8.", "A polycrystal, by Hill's mean: bulk modulus 132 GPa, shear modulus 48.3 GPa, Young's modulus 129 GPa, Poisson's ratio 0.34. The crystal is so anisotropic that the mean is only a rough guide, since Reuss's and Voigt's bounds put the shear modulus between 37.5 and 59.2 GPa."]}, "run_times": {"this_calculation": ["Our DFT code, revPBE+D3 relaxation in a fixed cell for the elastic constants (12 atoms, 5×5×5 k-mesh, 6 steps): 13 s on 16 vCPUs (Intel Xeon).", "Our DFT code, revPBE+D3 relaxation in a fixed cell for the elastic constants, 3 runs (12 atoms, 5×5×5 k-mesh): from 12 s (4 steps) to 23 s (6 steps) on 4 vCPUs (AMD EPYC), summing to 47 s.", "Together these used 6.6 vCPU-minutes."]}}